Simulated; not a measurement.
{"formula": "LiCl·2H2O", "space_group": "P2_1/c", "property": "electric field gradients and quadrupole couplings", "method": {"name": "r²SCAN+rVV10", "program": "dft", "known_error": "In our tests on 74 crystals, 83 quadrupole couplings of various elements lay typically 10% from the measured ones, and within 25% four times in five, though small ones can be far off."}, "notes": ["The gradients are for atoms at rest. Vzz is the tensor's principal value of largest size. A coupling is the size of eQVzz/h, for the isotope's tabulated quadrupole moment Q (Stone, IAEA, INDC(NDS)-0833, 2021). A site's number counts its element's sites in the structure's order.", "Our tests had no ²H. Where water or a CH₃, NH₃ or NH₄ group turns, a measured coupling is an average, and can be far smaller.", "The remaining notes are on the crystal's structure and ground state.", "The gap in r²SCAN+rVV10 is typically 20 to 30% too narrow, by our tests."], "caution": "Some of these results are doubtful; see the notes after them.", "structure": {"cell": {"a": 6.054, "b": 9.253, "c": 6, "beta": 114.37}, "sites": [["Li", "4e", 0.0063, 0.1618, 0.4585], ["O", "4e", 0.1883, 0.6935, 0.8154], ["O", "4e", 0.2134, 0.0106, 0.7117], ["H", "4e", 0.2054, 0.5948, 0.765], ["H", "4e", 0.2384, 0.0453, 0.8746], ["H", "4e", 0.3536, 0.7196, 0.9231], ["H", "4e", 0.3742, 0.5156, 0.2239], ["Cl", "4e", 0.289, 0.1267, 0.222]], "relaxed_in": "r²SCAN+rVV10", "starting_structure": "a guess, made by putting other elements into another crystal's structure, and relaxing or resizing it with learned potentials"}, "values": {"sites": {"Li": {"Vzz_1e21_V_per_m2": -0.106, "asymmetry": 0.55, "isotope": "7Li", "quadrupole_coupling_size_MHz": 0.103, "highest_NQR_line_MHz": 0.054}, "O1": {"Vzz_1e21_V_per_m2": -14.1, "asymmetry": 0.79, "isotope": "17O", "quadrupole_coupling_size_MHz": 8.75, "highest_NQR_line_MHz": 2.4}, "O2": {"Vzz_1e21_V_per_m2": -13.8, "asymmetry": 0.8, "isotope": "17O", "quadrupole_coupling_size_MHz": 8.56, "highest_NQR_line_MHz": 2.34}, "H1": {"Vzz_1e21_V_per_m2": 3.53, "asymmetry": 0.12, "isotope": "2H", "quadrupole_coupling_size_MHz": 0.244, "highest_NQR_line_MHz": 0.191}, "H2": {"Vzz_1e21_V_per_m2": 3.56, "asymmetry": 0.13, "isotope": "2H", "quadrupole_coupling_size_MHz": 0.246, "highest_NQR_line_MHz": 0.193}, "H3": {"Vzz_1e21_V_per_m2": 4.0, "asymmetry": 0.11, "isotope": "2H", "quadrupole_coupling_size_MHz": 0.276, "highest_NQR_line_MHz": 0.215}, "H4": {"Vzz_1e21_V_per_m2": 3.7, "asymmetry": 0.12, "isotope": "2H", "quadrupole_coupling_size_MHz": 0.256, "highest_NQR_line_MHz": 0.2}, "Cl": {"Vzz_1e21_V_per_m2": 1.48, "asymmetry": 0.24, "Vzz_axis": "at 40° to the line to its nearest atom, an H", "isotope": "35Cl", "quadrupole_coupling_size_MHz": 2.92, "highest_NQR_line_MHz": 1.47}}}, "ground_state": {"method": "r²SCAN+rVV10", "program": "dft", "energy_above_hull_meV_per_atom": 0, "magnetic_order": "none"}, "notes_on_the_results": {"notes": ["By Löwdin's projections, Cl's p orbital along the axis of Vzz holds 1.86 electrons, and the two across it 1.90 each on average. These counts move charge from anions to cations, so they compare only between sites with like neighbours, and to about 0.03 electron. In our tests an imbalance of under 0.2 electron followed the gradient poorly.", "Where the asymmetry is near 1, Vzz's sign and axis say little."]}, "run_times": {"this_property": ["r²SCAN+rVV10 single point with electric field gradients (32 atoms, 120 k-points): 11 s on 16 vCPUs (Intel Xeon).", "r²SCAN+rVV10 single point (32 atoms, 120 k-points): 18 s on 16 vCPUs (Intel Xeon).", "Together these used 7.7 vCPU-minutes."]}}